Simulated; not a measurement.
{"series": "A free film of a compound in the phase wurtzite (P6₃mc) with (0001) faces, 3 layers of cations thick, in a 2×2 cell, at its crystal's own lattice, with 3 × (OH⁻ added on the polarisation's positive face and H⁺ added on its negative one) in the cell", "what_changes": "the compound", "about": "These values are gathered from the members' own records, and the series may have further members that aren't given here. A pair of members is compared in the methods that have both. The methods disagree on it if two put it in opposite orders, each by more than any stated margin, and it's otherwise too close to tell if one is within that margin. Signs are counted likewise. A percentage is null where the mean size is within the margin. Agreement between methods doesn't show that they're right.", "quantities": [{"quantity": "the mean surface energy of its two faces, against free H2O at 0 K, in J/m²", "methods_and_checks": ["Single points, in VASP unless another code is named, on r²SCAN+rVV10 structures that the learned potential PET-MAD searched, at 0 K with static nuclei. One-shot HSE06 is HSE06's energy and levels on r²SCAN+rVV10's orbitals, without self-consistency. It hasn't been checked against measurements. A search with twice the effort, from another seed, found a lower form, by over 0.02 J/m², in 3 of 34 films with an ending or moved ions that keep their phase. The largest gain was 0.09 J/m², or 8% of their mean surface energy. The records give the forms so found, but a film with no such start may have missed as much."], "members": [{"member": "AlN", "r²SCAN+rVV10": -0.079, "r²SCAN": -0.179, "PBEsol": -0.136, "LDA": -0.259, "one-shot HSE06": -0.065, "HSE06": -0.07}, {"member": "GaN", "r²SCAN+rVV10": 0.303, "r²SCAN": 0.179, "PBEsol": 0.232, "LDA": 0.153, "one-shot HSE06": 0.282, "HSE06": 0.276}], "agreement": {"margin": 0.02, "all methods": {"on_each_member's_sign": {"agree": 2, "disagree": 0}, "on_each_pair's_order": {"agree": 1, "disagree": 0}}, "r²SCAN against r²SCAN+rVV10": {"on_each_member's_sign": {"agree": 2, "disagree": 0}, "on_each_pair's_order": {"agree": 1, "disagree": 0}, "mean_difference": -0.112, "mean_absolute_difference_as_percent_of_the_mean_size": 58.6, "mean_absolute_difference_in_changes_between_members_as_percent_of_their_mean_size": 6.3}, "PBEsol against r²SCAN+rVV10": {"on_each_member's_sign": {"agree": 2, "disagree": 0}, "on_each_pair's_order": {"agree": 1, "disagree": 0}, "mean_difference": -0.064, "mean_absolute_difference_as_percent_of_the_mean_size": 33.5, "mean_absolute_difference_in_changes_between_members_as_percent_of_their_mean_size": 3.7}, "LDA against r²SCAN+rVV10": {"on_each_member's_sign": {"agree": 2, "disagree": 0}, "on_each_pair's_order": {"agree": 1, "disagree": 0}, "mean_difference": -0.165, "mean_absolute_difference_as_percent_of_the_mean_size": 86.4, "mean_absolute_difference_in_changes_between_members_as_percent_of_their_mean_size": 7.9}, "one-shot HSE06 against r²SCAN+rVV10": {"on_each_member's_sign": {"agree": 2, "disagree": 0}, "on_each_pair's_order": {"agree": 1, "disagree": 0}, "mean_difference": -0.0035, "mean_absolute_difference_as_percent_of_the_mean_size": 9.2, "mean_absolute_difference_in_changes_between_members_as_percent_of_their_mean_size": 9.2}, "HSE06 against r²SCAN+rVV10": {"on_each_member's_sign": {"agree": 2, "disagree": 0}, "on_each_pair's_order": {"agree": 1, "disagree": 0}, "mean_difference": -0.009, "mean_absolute_difference_as_percent_of_the_mean_size": 9.4, "mean_absolute_difference_in_changes_between_members_as_percent_of_their_mean_size": 9.4}}}, {"quantity": "the film's energy over the compound's usual crystal, against free H2O at 0 K, in meV per cation", "methods_and_checks": ["Single points, in VASP unless another code is named, on r²SCAN+rVV10 structures that the learned potential PET-MAD searched, at 0 K with static nuclei. One-shot HSE06 is HSE06's energy and levels on r²SCAN+rVV10's orbitals, without self-consistency. It hasn't been checked against measurements. A search with twice the effort, from another seed, found a lower form, by over 0.02 J/m², in 3 of 34 films with an ending or moved ions that keep their phase. The largest gain was 0.09 J/m², or 8% of their mean surface energy. The records give the forms so found, but a film with no such start may have missed as much."], "members": [{"member": "AlN", "r²SCAN+rVV10": -27.3, "r²SCAN": -62.0, "PBEsol": -47.2, "LDA": -89.8, "one-shot HSE06": -22.6, "HSE06": -24.1}, {"member": "GaN", "r²SCAN+rVV10": 110.8, "r²SCAN": 65.4, "PBEsol": 84.9, "LDA": 56.0, "one-shot HSE06": 103.0, "HSE06": 101.0}], "agreement": {"margin": 3.0, "all methods": {"on_each_member's_sign": {"agree": 2, "disagree": 0}, "on_each_pair's_order": {"agree": 1, "disagree": 0}}, "r²SCAN against r²SCAN+rVV10": {"on_each_member's_sign": {"agree": 2, "disagree": 0}, "on_each_pair's_order": {"agree": 1, "disagree": 0}, "mean_difference": -40.0, "mean_absolute_difference_as_percent_of_the_mean_size": 58.0, "mean_absolute_difference_in_changes_between_members_as_percent_of_their_mean_size": 7.7}, "PBEsol against r²SCAN+rVV10": {"on_each_member's_sign": {"agree": 2, "disagree": 0}, "on_each_pair's_order": {"agree": 1, "disagree": 0}, "mean_difference": -22.9, "mean_absolute_difference_as_percent_of_the_mean_size": 33.2, "mean_absolute_difference_in_changes_between_members_as_percent_of_their_mean_size": 4.3}, "LDA against r²SCAN+rVV10": {"on_each_member's_sign": {"agree": 2, "disagree": 0}, "on_each_pair's_order": {"agree": 1, "disagree": 0}, "mean_difference": -58.6, "mean_absolute_difference_as_percent_of_the_mean_size": 84.9, "mean_absolute_difference_in_changes_between_members_as_percent_of_their_mean_size": 5.6}, "one-shot HSE06 against r²SCAN+rVV10": {"on_each_member's_sign": {"agree": 2, "disagree": 0}, "on_each_pair's_order": {"agree": 1, "disagree": 0}, "mean_difference": -1.55, "mean_absolute_difference_as_percent_of_the_mean_size": 9.1, "mean_absolute_difference_in_changes_between_members_as_percent_of_their_mean_size": 9.1}, "HSE06 against r²SCAN+rVV10": {"on_each_member's_sign": {"agree": 2, "disagree": 0}, "on_each_pair's_order": {"agree": 1, "disagree": 0}, "mean_difference": -3.3, "mean_absolute_difference_as_percent_of_the_mean_size": 9.4, "mean_absolute_difference_in_changes_between_members_as_percent_of_their_mean_size": 9.4}}}, {"quantity": "the film's gap, in eV", "methods_and_checks": ["Single points, in VASP unless another code is named, on r²SCAN+rVV10 structures that the learned potential PET-MAD searched, at 0 K with static nuclei. One-shot HSE06 is HSE06's energy and levels on r²SCAN+rVV10's orbitals, without self-consistency. The crystals' ionisation energies in HSE06, one-shot or self-consistent, against 9 from photoemission on oxides and GaN: 7% off on average (our mark is 10%), and 3 are too large in size; the changes between them are 71% off (mark 50%), and 24 of 27 go the right way. This missed our marks. A search with twice the effort, from another seed, found a lower form, by over 0.02 J/m², in 3 of 34 films with an ending or moved ions that keep their phase. The largest gain was 0.09 J/m², or 8% of their mean surface energy. The records give the forms so found, but a film with no such start may have missed as much. With hydrogen on the faces, the levels depend on which of several nearly tied arrangements is lowest. In 33 of our first 94 watered films with several forms, those within 0.1 eV of each other differed by over 0.5 eV in the vacuum's step, and by up to 1.9 eV, or 30% of an ionisation energy. One-shot gaps are wider than self-consistent ones by 10% in TiO2, 32% in CeO2, and within 5% of them in our other compounds that had both."], "members": [{"member": "AlN", "r²SCAN+rVV10": 3.3, "one-shot HSE06": 4.0, "HSE06": 3.92}, {"member": "GaN", "r²SCAN+rVV10": 2.23, "one-shot HSE06": 3.11, "HSE06": 3.09}], "agreement": {"margin": 0.05, "all methods": {"on_each_member's_sign": {"agree": 2, "disagree": 0}, "on_each_pair's_order": {"agree": 1, "disagree": 0}}, "one-shot HSE06 against r²SCAN+rVV10": {"on_each_member's_sign": {"agree": 2, "disagree": 0}, "on_each_pair's_order": {"agree": 1, "disagree": 0}, "mean_difference": 0.79, "mean_absolute_difference_as_percent_of_the_mean_size": 28.6, "mean_absolute_difference_in_changes_between_members_as_percent_of_their_mean_size": 16.8}, "HSE06 against r²SCAN+rVV10": {"on_each_member's_sign": {"agree": 2, "disagree": 0}, "on_each_pair's_order": {"agree": 1, "disagree": 0}, "mean_difference": 0.74, "mean_absolute_difference_as_percent_of_the_mean_size": 26.8, "mean_absolute_difference_in_changes_between_members_as_percent_of_their_mean_size": 22.4}}}, {"quantity": "the crystal's ionisation energy through the film's faces, as their mean, in eV", "methods_and_checks": ["Single points, in VASP unless another code is named, on r²SCAN+rVV10 structures that the learned potential PET-MAD searched, at 0 K with static nuclei. One-shot HSE06 is HSE06's energy and levels on r²SCAN+rVV10's orbitals, without self-consistency. The crystals' ionisation energies in HSE06, one-shot or self-consistent, against 9 from photoemission on oxides and GaN: 7% off on average (our mark is 10%), and 3 are too large in size; the changes between them are 71% off (mark 50%), and 24 of 27 go the right way. This missed our marks. A search with twice the effort, from another seed, found a lower form, by over 0.02 J/m², in 3 of 34 films with an ending or moved ions that keep their phase. The largest gain was 0.09 J/m², or 8% of their mean surface energy. The records give the forms so found, but a film with no such start may have missed as much. With hydrogen on the faces, the levels depend on which of several nearly tied arrangements is lowest. In 33 of our first 94 watered films with several forms, those within 0.1 eV of each other differed by over 0.5 eV in the vacuum's step, and by up to 1.9 eV, or 30% of an ionisation energy. One-shot gaps are wider than self-consistent ones by 10% in TiO2, 32% in CeO2, and within 5% of them in our other compounds that had both."], "members": [{"member": "AlN", "r²SCAN+rVV10": 5.06, "one-shot HSE06": 5.62, "HSE06": 5.53}, {"member": "GaN", "r²SCAN+rVV10": 4.63, "one-shot HSE06": 5.18, "HSE06": 5.1}], "agreement": {"margin": 0.05, "all methods": {"on_each_member's_sign": {"agree": 2, "disagree": 0}, "on_each_pair's_order": {"agree": 1, "disagree": 0}}, "one-shot HSE06 against r²SCAN+rVV10": {"on_each_member's_sign": {"agree": 2, "disagree": 0}, "on_each_pair's_order": {"agree": 1, "disagree": 0}, "mean_difference": 0.555, "mean_absolute_difference_as_percent_of_the_mean_size": 11.5, "mean_absolute_difference_in_changes_between_members_as_percent_of_their_mean_size": 2.3}, "HSE06 against r²SCAN+rVV10": {"on_each_member's_sign": {"agree": 2, "disagree": 0}, "on_each_pair's_order": {"agree": 1, "disagree": 0}, "mean_difference": 0.47, "mean_absolute_difference_as_percent_of_the_mean_size": 9.7, "mean_absolute_difference_in_changes_between_members_as_percent_of_their_mean_size": 0.0}}}, {"quantity": "the mean surface stress, in N/m", "methods_and_checks": ["Single points, in VASP unless another code is named, on r²SCAN+rVV10 structures that the learned potential PET-MAD searched, at 0 K with static nuclei. One-shot HSE06 is HSE06's energy and levels on r²SCAN+rVV10's orbitals, without self-consistency. It hasn't been checked against measurements. A search with twice the effort, from another seed, found a lower form, by over 0.02 J/m², in 3 of 34 films with an ending or moved ions that keep their phase. The largest gain was 0.09 J/m², or 8% of their mean surface energy. The records give the forms so found, but a film with no such start may have missed as much."], "members": [{"member": "AlN", "r²SCAN+rVV10": 2.44}, {"member": "GaN", "r²SCAN+rVV10": 1.58}]}, {"quantity": "the vacuum's level beside the polarisation's negative face, over that beside its positive one, in eV", "methods_and_checks": ["Single points, in VASP unless another code is named, on r²SCAN+rVV10 structures that the learned potential PET-MAD searched, at 0 K with static nuclei. One-shot HSE06 is HSE06's energy and levels on r²SCAN+rVV10's orbitals, without self-consistency. It hasn't been checked against measurements. A search with twice the effort, from another seed, found a lower form, by over 0.02 J/m², in 3 of 34 films with an ending or moved ions that keep their phase. The largest gain was 0.09 J/m², or 8% of their mean surface energy. The records give the forms so found, but a film with no such start may have missed as much. With hydrogen on the faces, the levels depend on which of several nearly tied arrangements is lowest. In 33 of our first 94 watered films with several forms, those within 0.1 eV of each other differed by over 0.5 eV in the vacuum's step, and by up to 1.9 eV, or 30% of an ionisation energy."], "members": [{"member": "AlN", "r²SCAN+rVV10": -0.84, "r²SCAN": -0.85, "PBEsol": -0.83, "LDA": -0.83}, {"member": "GaN", "r²SCAN+rVV10": -0.63, "r²SCAN": -0.64, "PBEsol": -0.63, "LDA": -0.64}], "agreement": {"margin": 0.05, "all methods": {"on_each_member's_sign": {"agree": 2, "disagree": 0}, "on_each_pair's_order": {"agree": 1, "disagree": 0}}, "r²SCAN against r²SCAN+rVV10": {"on_each_member's_sign": {"agree": 2, "disagree": 0}, "on_each_pair's_order": {"agree": 1, "disagree": 0}, "mean_difference": -0.01, "mean_absolute_difference_as_percent_of_the_mean_size": 1.4, "mean_absolute_difference_in_changes_between_members_as_percent_of_their_mean_size": 0.0}, "PBEsol against r²SCAN+rVV10": {"on_each_member's_sign": {"agree": 2, "disagree": 0}, "on_each_pair's_order": {"agree": 1, "disagree": 0}, "mean_difference": 0.005, "mean_absolute_difference_as_percent_of_the_mean_size": 0.7, "mean_absolute_difference_in_changes_between_members_as_percent_of_their_mean_size": 4.8}, "LDA against r²SCAN+rVV10": {"on_each_member's_sign": {"agree": 2, "disagree": 0}, "on_each_pair's_order": {"agree": 1, "disagree": 0}, "mean_difference": 0.0, "mean_absolute_difference_as_percent_of_the_mean_size": 1.4, "mean_absolute_difference_in_changes_between_members_as_percent_of_their_mean_size": 9.5}}}, {"quantity": "the polar shift in the film's middle, as a percentage of the crystal's", "methods_and_checks": ["Single points, in VASP unless another code is named, on r²SCAN+rVV10 structures that the learned potential PET-MAD searched, at 0 K with static nuclei. One-shot HSE06 is HSE06's energy and levels on r²SCAN+rVV10's orbitals, without self-consistency. It hasn't been checked against measurements. A search with twice the effort, from another seed, found a lower form, by over 0.02 J/m², in 3 of 34 films with an ending or moved ions that keep their phase. The largest gain was 0.09 J/m², or 8% of their mean surface energy. The records give the forms so found, but a film with no such start may have missed as much. With hydrogen on the faces, the levels depend on which of several nearly tied arrangements is lowest. In 33 of our first 94 watered films with several forms, those within 0.1 eV of each other differed by over 0.5 eV in the vacuum's step, and by up to 1.9 eV, or 30% of an ionisation energy."], "members": [{"member": "AlN", "r²SCAN+rVV10": 104.0}, {"member": "GaN", "r²SCAN+rVV10": 100.0}]}]}